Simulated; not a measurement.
{"formula": "CsF", "space_group": "Fm-3m", "property": "elastic stiffness", "method": {"name": "r²SCAN, from the stresses under strains of about 1% with the atoms relaxed, at 0 K", "program": "dft", "known_error": "In our tests of r²SCAN on semiconductors and insulators without moments, the bulk modulus was typically 6% from the measured one (167 crystals), and the shear modulus 4%, mostly too high (57)."}, "notes": ["The constants are the independent ones, in Voigt's notation.", "The first three moduli are a polycrystal's, as Hill's means of Reuss's and Voigt's bounds, and they give the sound speeds and the Debye temperature. The hydrostatic bulk modulus is a single crystal's, in the limit of zero pressure. The minimum conductivity is Cahill's estimate of what vibrations alone would carry in the same solid fully disordered, at high temperature, and isn't the crystal's.", "An elastically stable crystal can still have unstable vibrations.", "The remaining notes are on the crystal's structure and ground state.", "The gap of a halide in r²SCAN is typically 25 to 35% too narrow, by our tests."], "values": {"bulk_modulus_GPa": 25.9, "shear_modulus_GPa": 10.7, "young_modulus_GPa": 28.2, "poisson_ratio": 0.32, "elastically_stable": true, "elastic_constants_GPa": {"C11": 51.1, "C12": 13.4, "C44": 7.2}, "density_g_per_cm3": 4.64, "hydrostatic_bulk_modulus_GPa": 25.9, "bulk_modulus_bounds_GPa": [25.9, 25.9], "shear_modulus_bounds_GPa": [9.5, 11.9], "universal_anisotropy_index": 1.2, "bulk_over_shear_modulus": 2.43, "young_moduli_along_x_y_z_GPa": [45.5, 45.5, 45.5], "linear_compressibilities_along_x_y_z_per_TPa": [12.8, 12.8, 12.8], "longitudinal_sound_speed_km_per_s": 2.94, "transverse_sound_speed_km_per_s": 1.52, "mean_sound_speed_km_per_s": 1.7, "debye_temperature_K": 168, "minimum_lattice_thermal_conductivity_W_per_m_K": 0.37}, "measured": ["The measured bulk modulus is 25 GPa, at room temperature, from an average of tabulated values (assessed by Solovyeva and von Lilienfeld, arXiv:1605.08080, 2016).", "The measured isotropic Poisson's ratio is 0.318, at 298 K, from the elastic constants, on a single crystal (assessed by Belomestnykh et al., 2004).", "Crystals usually soften as they warm, so a modulus that is measured at room temperature tends to lie below the true one at 0 K.", "Measured: C11 50.8 GPa (300 K).", "Measured: C11 44.06 GPa (NaCl structure).", "Measured: C11 44.06 GPa (NaCl structure, single crystal, 298 K, adiabatic, ultrasonic).", "Measured: C12 13.8 GPa (NaCl structure).", "Measured: C12 13.8 GPa (NaCl structure, single crystal, 298 K, adiabatic, ultrasonic).", "Measured: C44 8 GPa (rocksalt, 298 K, room-temperature data).", "Measured: C44 7.03 GPa (NaCl structure, single crystal, 298 K, adiabatic, ultrasonic).", "Measured: C44 7.58 GPa (rocksalt).", "Measured: Debye temperature 245 K.", "Measured: Debye temperature 245 K (from measurements near half the Debye temperature).", "Measured: Poisson's ratio 0.323 (NaCl structure, polycrystal, 298 K, Voigt-Reuss-Hill average of single-crystal constants, from single-crystal elastic constants).", "Measured: Young's modulus 25.41 GPa (NaCl structure, polycrystal, 298 K, Voigt-Reuss-Hill average of single-crystal constants, from single-crystal elastic constants).", "Measured: bulk modulus 25 GPa.", "Measured: bulk modulus 23.5 GPa (rock-salt).", "Measured: density 4.627 g/cm³ (NaCl structure).", "Measured: density 4.64 g/cm³ (single crystal).", "Measured: shear modulus 9.61 GPa (NaCl structure, polycrystal, 298 K, Voigt-Reuss-Hill average of single-crystal constants, from single-crystal elastic constants)."], "structure": {"cell": {"a": 6.012}, "sites": [["Cs", "4a", 0, 0, 0], ["F", "4b", 0.5, 0.5, 0.5]], "relaxed_in": "r²SCAN", "starting_structure": "a measured one from the Crystallography Open Database"}, "ground_state": {"method": "r²SCAN", "program": "dft", "energy_above_hull_meV_per_atom": 0, "magnetic_order": "none"}, "run_times": {"this_property": ["r²SCAN relaxation in a fixed cell for the elastic constants, 2 runs (2 atoms, 7×7×7 k-mesh, 1 step): 5 s each on 4 vCPUs (AMD EPYC)."]}}